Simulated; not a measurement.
{"formula": "LiGe", "space_group": "I4_1/a", "property": "Seebeck coefficient against doping and temperature", "of": {"carriers": "electrons"}, "method": {"name": "Boltzmann equation at a constant relaxation time, on HSE06's bands with spin–orbit coupling, as our own script fitted them to its levels and r²SCAN's", "program": "The DFT code and BoltzTraP2 26.3.1", "known_error": "In our tests on five undoped semimetals at 300 K, it had the wrong sign in two, and missed the measured coefficients by 8 to 79 μV/K, while it gave another, Fe₂VAl, a false gap of about 1 eV. In later tests with the DFT code on ScAs and WSi₂, whose bands overlap by over 1 eV, it had the right signs, and missed their small coefficients by up to 7 μV/K. Our only test on a doped crystal whose bands overlap by over 0.1 eV in r²SCAN was Cu₃SbSe₄, which is really a semiconductor, and there it missed measured coefficients by up to 370 μV/K."}, "notes": ["BoltzTraP2 interpolated the bands from 694 k-points that symmetry leaves distinct, and misses further points near the edges by about 4 meV.", "Each mass is that of one parabolic band with as many electrons and the same conductivity or Seebeck coefficient. Those are of the electrons alone, and count the undoped crystal's own among them.", "The values without an axis are for grains of all orientations side by side.", "While one sign of carrier conducts, the coefficient depends on how the relaxation time changes with energy, and not on its length. The second set of values has scattering in proportion to the density of states, which in doped crystals missed measurements by more, nearly always falling short, and sometimes had the wrong sign. Among undoped semimetals it had the measured sign in CoSi, NbP, NbAs, TaAs and ScAs, but on r²SCAN's bands not in Fe₂VAl.", "Doping only moves the Fermi level in the static crystal's bands, which is crude at 10²¹ per cm³. Phonon drag and polarons are left out, and whether the crystal can be so doped or so heated isn't calculated."], "caution": "Some of these results are doubtful; see the notes after them.", "structure": {"origin_choice": 2, "cell": {"a": 9.741, "c": 5.757}, "sites": [["Li", "16f", 0.0796, 0.115, 0.428], ["Ge", "16f", 0.1072, 0.0516, 0.891]], "relaxed_in": "r²SCAN", "starting_structure": "a measured one from the Crystallography Open Database"}, "values": {"net_doping_per_cm3": [1e+18, 1e+19, 1e+20, 1e+21], "seebeck_coefficient_microvolt_per_K": {"300 K": [-6, -8, -23, -46], "600 K": [-6, -9, -33, -73], "900 K": [-1, -3, -26, -88]}, "seebeck_coefficient_with_scattering_by_density_of_states_microvolt_per_K": {"300 K": [24, 23, 15, -30], "600 K": [47, 47, 40, -30], "900 K": [50, 49, 46, -21]}, "seebeck_coefficient_by_axis_microvolt_per_K": {"a": {"300 K": [-9, -10, -23, -42], "600 K": [-8, -10, -32, -67], "900 K": [0, -3, -24, -81]}, "c": {"300 K": [1, -1, -22, -53], "600 K": [-2, -6, -36, -85], "900 K": [-2, -5, -32, -100]}}, "conductivity_over_relaxation_time_1e18_per_ohm_m_s": {"300 K": [20, 20, 21, 60], "600 K": [24, 24, 25, 59], "900 K": [30, 30, 31, 60]}, "conductivity_over_relaxation_time_by_axis_1e18_per_ohm_m_s": {"a": {"300 K": [21, 21, 23, 59], "600 K": [25, 25, 26, 58], "900 K": [31, 31, 32, 58]}, "c": {"300 K": [17, 17, 18, 61], "600 K": [22, 22, 22, 61], "900 K": [29, 29, 29, 62]}}, "undoped_seebeck_coefficient_microvolt_per_K": {"300 K": -6, "600 K": -6, "900 K": -1}, "undoped_seebeck_coefficient_with_scattering_by_density_of_states_microvolt_per_K": {"300 K": 24, "600 K": 47, "900 K": 50}, "undoped_seebeck_coefficient_by_axis_microvolt_per_K": {"a": {"300 K": -9, "600 K": -8, "900 K": 0}, "c": {"300 K": 2, "600 K": -2, "900 K": -2}}, "undoped_conductivity_over_relaxation_time_1e18_per_ohm_m_s": {"300 K": 20, "600 K": 24, "900 K": 30}, "undoped_conductivity_over_relaxation_time_by_axis_1e18_per_ohm_m_s": {"a": {"300 K": 21, "600 K": 25, "900 K": 31}, "c": {"300 K": 17, "600 K": 22, "900 K": 29}}, "undoped_carriers_of_each_sign_per_cm3": {"300 K": 9.7e+19, "600 K": 1.3e+20, "900 K": 1.8e+20}, "fermi_level_above_the_conduction_band_bottom_eV": {"300 K": [0.1, 0.1, 0.13, 0.31], "600 K": [0.08, 0.09, 0.12, 0.3], "900 K": [0.07, 0.07, 0.1, 0.29]}, "conductivity_mass_in_electron_masses": {"300 K": [0.32, 0.32, 0.35, 0.48], "600 K": [0.37, 0.37, 0.39, 0.5], "900 K": [0.42, 0.43, 0.44, 0.52]}, "seebeck_mass_in_electron_masses": {"300 K": [0.75, 0.76, 0.82, 1.6], "600 K": [0.95, 0.96, 1.0, 1.4], "900 K": [1.1, 1.1, 1.2, 1.3]}, "highest_power_factor_over_relaxation_time_1e10_W_per_m_K2_s": {"300 K": 13, "600 K": 32, "900 K": 46}, "doping_at_that_power_factor_per_cm3": {"300 K": 9e+20, "600 K": 1e+21, "900 K": 1e+21}, "seebeck_coefficient_at_that_power_factor_microvolt_per_K": {"300 K": -49, "600 K": -73, "900 K": -88}, "overlap_of_these_bands_eV": 0.38}, "ground_state": {"method": "r²SCAN", "program": "dft", "energy_above_hull_meV_per_atom": 0, "magnetic_order": "none"}, "notes_on_the_results": {"notes": ["The bands are r²SCAN's, corrected by a fit to HSE06's own levels at 36 k-points. Near the edges the fit misses a point that is left out of it by about 7 meV, on average.", "The bands have an overlap of 0.38 eV, against an overlap of 0.43 eV in r²SCAN with spin–orbit coupling. A narrow gap or an overlap can change much with the method, and these results with it. HSE06 was made self-consistent on a thin k-mesh, which can widen a narrow gap by about 0.05 eV.", "Within 0.3 eV of their bottom, the conduction bands have minima at a point near k = (0.28, 0.56, 0) (4 valleys), at a point near k = (1, 0, 0.31) (2 valleys, 0.20 eV higher) and at a point near k = (1, 0, 0.17) (2 valleys, 0.24 eV higher). Here k is in the reciprocal axes of the conventional cell. Valleys with a barrier of under 15 meV between them count as one.", "If the real crystal has a gap, even HSE06 may leave it too narrow or closed, since the structure was relaxed without one, which can move the bonds that set it.", "The undoped crystal's own electrons and holes change the coefficient by 10 μV/K or more up to 10²⁰ per cm³ at 300 K, up to 10²⁰ at 600 K and up to 10²¹ at 900 K, and the second set's often at heavier doping and lower temperature too. Those values hang on the overlap, and on giving electrons and holes the same relaxation time.", "The undoped values hang on the overlap, and the coefficient above all on the assumption that electrons and holes have the same relaxation time. At 300, 600 and 900 K the two sets disagree even in its sign, so the bands alone don't settle it.", "The highest power factor is sought among the dopings of 10¹⁷ to 10²¹ per cm³ that give the coefficient the carriers' own sign, and leave the Fermi level within 0.5 eV of the overlap. At 600 and 900 K it is still rising at one of those limits. At 300, 600 and 900 K its coefficient is under 100 μV/K in size, so the carriers' own conduction of heat would leave a poor thermoelectric."]}, "run_times": {"this_property": ["r²SCAN+SOC single point with band energies, 12 runs (16 atoms, 180 k-points): from 13 s (bands at 6 k-points) to 47 s (bands at 87 k-points) on 16 vCPUs (AMD EPYC), summing to 6.7 min.", "Gaussian-process model of a hybrid's correction to the bands, 3 runs: 1 to 2 s each on 4 vCPUs, summing to 5 s.", "HSE06+SOC single point with band energies, 3 runs (16 atoms, 3×3×3 k-mesh, light settings): from 77 s (bands at 12 k-points) to 84 s (bands at 9 k-points) on 32 vCPUs (AMD EPYC), summing to 4.0 min.", "BoltzTraP2, band interpolation and Boltzmann transport (16 atoms, 8 bands, 694 irreducible k-points): 14 s on 4 vCPUs (Intel Xeon).", "BoltzTraP2, band interpolation and search for valleys (16 atoms, 8 bands, 694 irreducible k-points): 12 s on 4 vCPUs (Intel Xeon).", "Together these used 4.0 vCPU-hours."]}}